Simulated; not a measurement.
{"material": "amorphous Ge₃₇As₂₆Ga₆S₃₁", "nominal_atomic_percent": {"As": 26.0, "Ga": 6.0, "Ge": 37.0, "S": 31.0}, "how_its_cells_were_made": "A learned potential (a NEP) cooled 6 melts of about 100 atoms (starting temperature 1200 K) at 0.7 K/ps, under 0.3 GPa, and another, PET-MAD, annealed them. VASP, in r²SCAN+rVV10 without spin, then relaxed each glass's atoms and volume at 0 K. The melts were cooled under a load, which was chosen to bring six trial glasses near their measured densities. So fast a quench leaves more disorder than a real glass has, and the composition may really crystallise or unmix.", "cell": "Number 1 of 6. One cell's values scatter about the glass's.", "atoms_in_the_cell": {"As": 26, "Ga": 6, "Ge": 37, "S": 31}, "structure": {"method": "A learned potential's quench, last relaxed in r²SCAN+rVV10 by our DFT code.", "cubic_cell_side_angstrom": 13.317, "positions_angstrom": {"As": [[8.42, 7.96, 5.67], [3.63, 12.7, 1.26], [0.61, 6.97, 9.44], [8.1, 4.77, 10.51], [11.03, 11.75, 3.56], [2.76, 5.16, 0.89], [11.81, 1.62, 0.74], [9.02, 12.95, 2.79], [4.85, 2.62, 7.18], [5.82, 3.96, 1.27], [8.45, 1.93, 12.87], [12.23, 5.04, 6.64], [4.48, 12.71, 7.04], [8.92, 3.83, 2.91], [6.0, 10.29, 2.97], [6.39, 1.78, 2.21], [4.77, 3.57, 4.91], [12.16, 9.67, 6.84], [12.3, 6.61, 11.22], [6.57, 7.92, 8.57], [8.16, 4.21, 0.52], [4.31, 1.68, 3.49], [2.69, 8.84, 1.26], [2.84, 7.22, 12.76], [3.87, 11.48, 3.38], [4.42, 9.15, 8.93]], "Ga": [[2.27, 12.49, 10.35], [13.19, 3.4, 1.6], [4.4, 4.89, 7.93], [9.12, 10.76, 10.91], [11.95, 13.26, 5.27], [9.93, 9.63, 0.4]], "Ge": [[5.67, 10.85, 10.2], [4.39, 2.15, 10.44], [2.0, 13.07, 7.18], [8.39, 4.67, 7.99], [12.17, 7.29, 7.68], [3.39, 10.73, 13.17], [13.0, 6.81, 0.38], [10.81, 8.39, 10.5], [0.75, 4.65, 8.29], [2.37, 4.36, 4.94], [9.78, 7.81, 3.64], [11.38, 9.47, 4.49], [1.85, 1.09, 0.35], [5.28, 7.66, 12.44], [13.01, 11.32, 1.86], [10.61, 5.62, 2.63], [10.71, 4.64, 10.67], [10.33, 1.8, 2.71], [6.98, 11.73, 0.63], [5.13, 13.1, 4.72], [1.92, 6.28, 3.14], [10.7, 2.47, 12.02], [0.93, 1.92, 8.1], [7.29, 2.51, 7.57], [0.9, 10.19, 5.56], [6.66, 9.7, 5.31], [6.99, 2.55, 10.96], [11.73, 1.61, 8.45], [7.62, 13.08, 4.83], [6.2, 6.4, 10.52], [7.61, 5.64, 5.72], [4.56, 10.24, 6.74], [4.87, 8.27, 2.25], [10.74, 3.93, 8.25], [5.65, 10.1, 12.47], [5.58, 0.52, 0.21], [6.2, 5.2, 3.49]], "S": [[11.82, 2.0, 4.39], [7.67, 11.12, 9.28], [3.96, 2.19, 12.74], [4.32, 6.69, 3.77], [9.16, 11.74, 12.97], [12.13, 9.69, 0.46], [8.31, 1.7, 5.74], [11.3, 10.52, 10.29], [1.57, 11.05, 11.95], [12.7, 5.02, 3.18], [10.09, 7.55, 8.57], [5.66, 6.58, 6.94], [6.34, 7.11, 1.01], [7.79, 1.19, 9.3], [10.74, 6.21, 0.48], [2.42, 5.63, 6.96], [8.96, 8.5, 11.83], [8.22, 11.22, 5.96], [0.99, 12.45, 5.16], [0.79, 4.61, 13.15], [0.17, 9.43, 3.51], [2.87, 9.16, 5.63], [8.72, 9.14, 2.21], [4.34, 5.16, 10.17], [1.75, 1.47, 10.24], [1.69, 2.28, 2.32], [11.2, 13.02, 7.37], [1.44, 2.5, 5.77], [11.4, 0.86, 10.57], [1.49, 11.37, 8.54], [4.56, 12.83, 10.45]]}}, "density": {"method": "The volume that VASP's r²SCAN+rVV10 gave after the learned potential's quench.", "known_error": "It was about 4% under the measured density in 32 chalcogenide glasses and films.", "g_per_cm3": 4.25}, "thermal_conductivity": {"method": "Calculated by the harmonic theory of Allen and Feldman, in r²SCAN+rVV10 without spin, by our plane-wave PAW DFT code. That relaxed the cell's atoms again at its volume, to 0.003 eV/Å, and found its force constants by perturbation theory, at 420 eV and Γ. They were interpolated to 4×4×4 wavevectors, with the long-ranged forces of the Born charges. A mode's diffusivity sums its couplings to the others by the heat flux, and we gave that sum's delta function a Gaussian's standard deviation of 0.57 meV, which is four spacings of the lower half of the modes. The modes have Bose–Einstein statistics, and the structure is frozen at every temperature. Anharmonicity, the long free paths of sound waves, any electrons' heat and a film's interfaces are left out.", "known_error": "It usually reads low, and it failed its check on changes. For about 35 chalcogenide glasses and films at room temperature, it gave a median of about 0.75 of the measured value, and 0.6 to 1.15 for eight in ten. Most bulk selenides read about 0.7, as did Ge₂Sb₂Te₅, the best-measured film, while one laboratory's films and two Te-rich glasses mostly read high. It followed the changes among bulk Ge–Ga–Se glasses, but among like tellurides it did worse than assuming none. Other temperatures are unchecked, and many such glasses soften or crystallise below 600 K.", "at_300_k_w_per_m_k": 0.265, "along_x_y_and_z_at_300_k_w_per_m_k": [0.245, 0.268, 0.282], "by_temperature_w_per_m_k": {"100 K": 0.224, "150 K": 0.247, "200 K": 0.257, "250 K": 0.262, "300 K": 0.265, "400 K": 0.268, "500 K": 0.27, "600 K": 0.271}}, "dielectric_response": {"method": "Perturbation theory in r²SCAN+rVV10 by our DFT code, on one shifted k-point, with the ions' part from the harmonic modes at Γ. One soft mode can dominate that part in a cell.", "known_error": "These weren't checked against measurements, and defect levels in a quenched cell's gap can inflate them. In 99 chalcogenide cells the electronic constant was a median 6% above that of a method in VASP, and the static one 9%. In this cell, the program warned that the k-points may be too few for this response.", "electronic_dielectric_constant": 13.5, "static_dielectric_constant": 21.5, "mean_born_charges_e": {"As": -0.49, "Ga": 2.76, "Ge": 1.75, "S": -2.21}}, "run_times": ["r²SCAN+rVV10 relaxation, perturbation theory with a field and Allen–Feldman sums in our DFT code (100 atoms): 907 s on 16 vCPUs (AMD EPYC)."]}